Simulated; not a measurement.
{"formula": "Pb4Zr3TiO12", "space_group": "Pm", "property": "surface energy and band edges", "of": {"face": "(0 1 0)", "terminations": ["half a plane of O, with PbTiO at 1.37 Å beneath it as cut", "half a plane of O, with PbZrO at 1.42 Å beneath it as cut"]}, "method": {"name": "r²SCAN on a slab, with HSE06 for the band edges that are marked so", "program": "dft", "known_error": "In our tests on ten faces, ionisation energies were on average 0.4 eV off in HSE06 and 0.8 in r²SCAN, and up to 1.1 and 1.7 too low (MgO), and seven faces' affinities 0.3 and 0.4 eV off on average, and up to 0.9 and 1.2; the surface energy is untested."}, "notes": ["The band edges are the crystal's own, and leave out the face's states in the gap, which either side may hold.", "The cut leaves half of one plane on each side, and a face that ends in a whole plane can have very different values.", "The slab's two sides differ, so its energy and stress are their means, and any pair of numbers is in the order of the terminations.", "The slab is bare and stoichiometric. A learned potential (PET-OMat) chose its cut and starting positions, from which r²SCAN relaxed it, with its middle held. A reconstruction may have been missed.", "The remaining notes are on the crystal's structure and ground state.", "In a wide-gap oxide of Ti, V, Nb, Ta, Mo or W, the gap in r²SCAN is typically 0 to 15% below the measured edge of absorption, by our tests.", "With spin–orbit coupling a gap in r²SCAN is usually too narrow, so it needn't be nearer the real one than the gap without."], "caution": "Some of these results are doubtful; see the notes after them.", "values": {"mean_surface_energy_J_per_m2": 1.09, "ionisation_energy_eV": [6.47, 6.42], "electron_affinity_eV": [3.19, 3.15], "ionisation_energy_hse06_eV": [6.9, 6.85], "electron_affinity_hse06_eV": [2.97, 2.92], "filled_surface_states_above_valence_top_eV": 0.39, "mean_tensile_surface_stress_averaged_over_directions_N_per_m": 0.1, "outer_atoms_move_out_from_slab_middle_A": [{"O": {"least": -0.48, "greatest": -0.25}}, {"O": {"least": -0.52, "greatest": -0.4}}]}, "structure": {"cell": {"a": 4.212, "b": 11.591, "c": 5.823, "beta": 91.01}, "sites": [["Pb", "1a", 0, 0, 0], ["Pb", "1b", -0.0028, 0.5, -0.0048], ["Pb", "2c", 0.9923, 0.2619, 0.4875], ["Zr", "1a", 0.5539, 0, 0.4537], ["Zr", "2c", 0.552, 0.2543, 0.9497], ["Ti", "1b", 0.532, 0.5, 0.451], ["O", "1a", 0.0767, 0, 0.4091], ["O", "1b", 0.1089, 0.5, 0.4264], ["O", "2c", 0.0753, 0.2604, 0.916], ["O", "2c", 0.6038, 0.1205, 0.1707], ["O", "2c", 0.6057, 0.3793, 0.6688], ["O", "2c", 0.6053, 0.1352, 0.6739], ["O", "2c", 0.6121, 0.3836, 0.1927]], "relaxed_in": "r²SCAN", "starting_structure": "a calculated one from the Materials Project", "slab": {"atoms": 80, "thickness_A": 23.2, "surface_cell": {"a": 5.82, "b": 8.42, "gamma": 89.0}}}, "ground_state": {"method": "r²SCAN", "program": "dft", "energy_above_hull_meV_per_atom": 31, "magnetic_order": "none"}, "notes_on_the_results": {"notes": ["Relaxing forms new Ti–O bonds of 1.85 Å in place of severed ones.", "It moves O atoms by up to 2.3 Å, so the values are of a face that has rearranged, and may no longer end as it was cut.", "The cut breaks 6.1 Pb–O (2.38 to 2.72 Å), 4.1 Ti–O (1.91 to 2.05 Å) and 4.1 Zr–O (2.07 to 2.20 Å) bonds per nm², besides 10.2 Pb–O (2.83 to 2.86 Å) contacts, for the two new faces together.", "The values leave out spin–orbit coupling, which takes the crystal's gap from 3.27 to 3.06 eV, and can move both band edges."]}, "run_times": {"this_property": ["The learned potential PET-OMat, first guess at the structure, which DFT may not use (20 atoms): 15 s on 4 vCPUs (AMD EPYC).", "The learned potential PET-OMat, screening and relaxations of candidate slabs, 5 runs (at most 128 atoms): from 1.7 min (1 face) to 12 min (14 faces) on 16 vCPUs, summing to 22 min.", "r²SCAN single point, 25 runs: from 14 s (40 atoms, 6 k-points, cell with vacuum) to 11 min (120 atoms, 35 k-points, cell with vacuum) on 16 vCPUs (AMD EPYC), summing to 65 min.", "r²SCAN single point (200 atoms, 28 k-points, cell with vacuum): 11 min on 32 vCPUs (AMD EPYC).", "r²SCAN single point, 3 runs (20 atoms): from 17 s (50 k-points) to 26 s (48 k-points) on 4 vCPUs, summing to 61 s.", "r²SCAN relaxation in a fixed cell, 2 runs (6 k-points, cell with vacuum): 49 s (40 atoms, 11 steps) and 90 s (80 atoms, 9 steps) on 16 vCPUs (AMD EPYC).", "r²SCAN single point with band energies (80 atoms, 12 k-points, bands at 29 k-points, cell with vacuum): 2.3 min on 16 vCPUs (AMD EPYC).", "r²SCAN single point with band energies, 2 runs (20 atoms, bands at 1 k-point): 17 s (20 k-points) and 17 s (24 k-points) on 4 vCPUs (AMD EPYC).", "HSE06 single point with band energies (20 atoms, 20 k-points, bands at 5 k-points): 45 s on 16 vCPUs (AMD EPYC).", "HSE06 single point (40 atoms, 6 k-points, cell with vacuum): 18 min on 16 vCPUs (AMD EPYC).", "Together these used 35 vCPU-hours.", "These runs were for 9 cuts of its faces together."]}}